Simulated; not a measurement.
{"formula": "NiSi", "space_group": "Pmmn", "property": "Seebeck coefficient against doping and temperature", "of": {"carriers": "holes"}, "method": {"name": "Boltzmann equation at a constant relaxation time, on r²SCAN's bands with spin–orbit coupling", "program": "The DFT code and BoltzTraP2 26.3.1", "known_error": "In our tests on six undoped semimetals at 300 K, it had the wrong sign in four, and missed the measured coefficients by 9 to 177 μV/K. In later tests with the DFT code on ScAs and WSi₂, whose bands overlap by over 1 eV, it had the right signs, and missed their small coefficients by up to 7 μV/K. Our only test on a doped crystal whose bands overlap by over 0.1 eV in r²SCAN was Cu₃SbSe₄, which is really a semiconductor, and there it missed measured coefficients by up to 340 μV/K."}, "notes": ["Each mass is that of one parabolic band with as many holes and the same conductivity or Seebeck coefficient. Those are of the holes alone, and count the undoped crystal's own among them.", "The values without an axis are for grains of all orientations side by side.", "While one sign of carrier conducts, the coefficient depends on how the relaxation time changes with energy, and not on its length. The second set of values has scattering in proportion to the density of states, which in doped crystals missed measurements by more, nearly always falling short, and sometimes had the wrong sign. Among undoped semimetals it had the measured sign in CoSi, NbP, NbAs, TaAs and ScAs, but on r²SCAN's bands not in Fe₂VAl.", "Doping only moves the Fermi level in the static crystal's bands, which is crude at 10²¹ per cm³. Phonon drag and polarons are left out, and whether the crystal can be so doped or so heated isn't calculated.", "The remaining notes are on the crystal's structure and ground state.", "The measured crystal that matches it was made under high pressure, and may be only metastable at normal pressure.", "A real form can lie above another if it is made at high pressure or temperature. DFT can also misrank two forms, as r²SCAN puts rutile above anatase, and hcp Co above bcc."], "caution": "Some of these results are doubtful; see the notes after them.", "structure": {"origin_choice": 2, "cell": {"a": 2.963, "b": 3.272, "c": 4.669}, "sites": [["Ni", "2a", 0.25, 0.25, 0.1569], ["Si", "2a", 0.25, 0.25, 0.6566]], "relaxed_in": "r²SCAN", "starting_structure": "a measured one from the Crystallography Open Database"}, "values": {"seebeck_coefficient_microvolt_per_K": null}, "ground_state": {"method": "r²SCAN", "program": "dft", "energy_above_hull_meV_per_atom": 61, "magnetic_order": "none"}, "notes_on_the_results": {"notes": ["The interpolation misses further points by about 22 meV, which is more than our check allows. So the figures are only a guide, and aren't counted as this crystal's values.", "The undoped crystal's own electrons and holes change the coefficient by 10 μV/K or more up to 10²¹ per cm³ at 300 K, up to 10²¹ at 600 K and up to 10²¹ at 900 K, and the second set's often at heavier doping and lower temperature too. Those values, of which some even have their sign reversed, hang on the overlap, and on giving electrons and holes the same relaxation time.", "The bands have an overlap of 2.29 eV, against an overlap of 2.19 eV without spin–orbit coupling. A narrow gap or an overlap can change much with the method, and these results with it.", "Within 0.3 eV of their top, the valence bands have maxima at a point near k = (0.04, 0, 0.5) (2 valleys). Here k is in the reciprocal axes of the conventional cell. Valleys with a barrier of under 15 meV between them count as one.", "BoltzTraP2 interpolated the bands from 689 k-points that symmetry leaves distinct, and misses further points in and around the overlap by about 22 meV.", "If the real crystal has a gap, even HSE06 may leave it too narrow or closed, since the structure was relaxed without one, which can move the bonds that set it.", "The undoped values hang on the overlap, and the coefficient above all on the assumption that electrons and holes have the same relaxation time.", "No doping that was calculated gives the coefficient the carriers' own sign, so they have no power factor.", "The remaining notes are on the crystal's structure and ground state.", "The crystal lies 61 meV per atom above another structure of this formula, a measured one (COD 2300558) in space group Pnma."]}, "run_times": {"this_property": ["r²SCAN+SOC single point with band energies, 3 runs (4 atoms, 1,080 k-points): from 11 s (bands at 156 k-points) to 14 s (bands at 300 k-points) on 16 vCPUs (AMD EPYC), summing to 37 s.", "BoltzTraP2, band interpolation and Boltzmann transport (4 atoms, 6 bands, 689 irreducible k-points): 15 s on 4 vCPUs (AMD EPYC).", "BoltzTraP2, band interpolation and search for valleys (4 atoms, 6 bands, 689 irreducible k-points): 11 s on 4 vCPUs (AMD EPYC).", "Together these used 12 vCPU-minutes."]}}